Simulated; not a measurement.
{"material": "amorphous SiO₂/largely crystalline HfO₂ with an oxide layer of 50% In and 50% La, at 10.9×10¹⁴ cations/cm²", "family": "thinner and thicker dipole layers between amorphous silica and largely crystalline hafnia", "design": {"dopant": "In", "codopant": "La", "share": 50, "cations": 12}, "added_cations_1e14_per_cm2": {"In": 5.44, "La": 5.44}, "method": "Learned potentials made this structure. NEP89 quenched the two films, and PET-MAD relaxed them, and then, with every mass set to 25 u, melted the middle of the stack at 5000 K, held it at 3200 K for 4.5 ps, cooled it to 1400 K in 9 ps and then to 100 K, and relaxed it. r²SCAN at 500 eV (PAW, Γ point, dipole correction) then relaxed it for up to 12 steps, towards 0.12 eV/Å. Atoms tagged 0 stayed where the potentials put them, and those tagged 2 moved as one body. The undoped stacks' and crystalline oxides' values were calculated beforehand in the DFT code, with the same PAW files. A threshold shift is the vacuum step of a blank, which is the same stack with a layer of HfO₂, less this stack's. The blank's layer has as many cations as this one. What HSE06 adds to the blank is taken from a blank with eight. No cell was tested for whether bonds still join the silica to the hafnia.", "check_against_measurements": "At this dose the method failed its check. With La, Al and Y, mean shifts from the blank were 0.37 V off, where predicting no shift gives 0.29, though the three came out in the measured order. From the stack with no layer, which wasn't the check's zero, they were 0.20 V off. The measured values were interpolated or scaled from other doses, and the other elements and quantities are unchecked at this one. No measured shift was compared for In. Measured with La alone, in other stacks: −55 mV for each 10¹⁴/cm² (Suarez-Segovia et al., IEEE Electron Device Letters), and −0.35 V from a cap of unknown dose (Sato et al., VLSI Symposium 2008).", "limits": "There is no silicon channel, gate metal or fixed charge, and the layer was put at the interface by hand. The potentials have no explicit long-range electrostatics. PET-MAD's energies favour large dipoles more than r²SCAN's do, so it probably exaggerates differences between layers. The slab's free faces can set its gap. The melt's height is fixed by an assumed volume for each oxide, which the added thickness mostly repeats.", "note": "This is one small glass. Its step scatters from glass to glass by 0.6 to 1.2 V, depending on the layer, so only the mean of many is a prediction. A state's shares are as the DFT code divides it among the atoms, and another division would give other shares.", "zero_of_the_shifts": "The blank only adds HfO₂ to HfO₂, which should shift nothing, yet its vacuum step lies 0.41 ± 0.05 V from that of the stack with no layer, for an unknown cause. So the zero of these shifts is unsure by about that much, and those from the blank were mostly more negative than the measured ones.", "threshold_shift_of_all_cells_V": {"mean": -0.712, "standard_error": 0.066, "cells": 126, "mean_from_the_stack_with_no_layer": -0.309}, "r2SCAN": {"vacuum_step_hafnia_less_silica_eV": -0.818, "slab_gap_eV": 2.42, "highest_filled_state_shares": {"O": 0.95, "Si": 0.0, "Hf": 0.02, "La": 0.02, "In": 0.01}, "lowest_empty_state_shares": {"O": 0.53, "Si": 0.04, "Hf": 0.0, "La": 0.02, "In": 0.41}, "threshold_shift_V": -0.418, "largest_force_left_eV_per_angstrom": 0.083, "dopants": {"In": {"effective_coordination_number": 4.51, "oxygen_bond_angstrom": 2.113, "share_of_its_oxygens_on_Si": 0.44, "share_of_its_oxygens_on_Hf": 0.52}, "La": {"effective_coordination_number": 5.64, "oxygen_bond_angstrom": 2.455, "share_of_its_oxygens_on_Si": 0.38, "share_of_its_oxygens_on_Hf": 0.62}}, "Si_O_Si_bridges": 39, "oxygens_on_one_Si": 18, "O_O_bonds": 0}, "structure_from_the_learned_potentials": {"cell_angstrom": [10.5, 10.5, 31.0], "elements": "O Si O O Si Si O O O O O Si O Si O Si O O Si O O O O Si Si O Si O Si O Si O O O Si Si O O Si O O O Si O Si O Si Si Si O O O Si Si O O O Si O O O O O O O Si O O O O O O O O O Hf Hf O O O O O O O O Hf O O O O O O O Hf O O O O O O Hf Hf O O O O Hf O Hf Hf O O O Hf Hf O O O O Hf O O O Hf O Hf O O O Hf Hf Hf O Hf O Hf O Hf Hf Hf Hf O O Hf O La In O O O La La O O O O In O In O O In In O O In La La La O O O O O", "tags": "100000110010011000101101101111001010101110010001001100001110001000001010212211122222122112221212211112211111122111121221112122222222221111221111111111111111111111111111111111", "positions_angstrom": [[8.653, 9.415, 9.851], [5.124, 1.172, 6.429], [5.323, 3.706, 8.767], [8.865, 1.651, 6.132], [7.66, 2.62, 6.651], [10.136, 1.412, 7.102], [2.086, 6.769, 15.451], [3.552, 2.66, 11.767], [8.237, 4.099, 6.399], [4.528, 6.225, 8.773], [3.8, 3.425, 17.409], [8.641, 9.618, 8.259], [7.549, 8.554, 5.408], [4.512, 1.399, 11.436], [1.539, 4.147, 12.388], [0.167, 6.698, 8.793], [8.772, 8.165, 7.557], [3.753, 8.69, 9.234], [2.83, 9.924, 9.598], [9.89, 0.076, 7.981], [1.275, 2.669, 10.266], [7.416, 7.288, 15.75], [0.75, 8.021, 7.997], [0.629, 8.363, 11.346], [0.116, 5.588, 18.249], [2.434, 0.303, 8.293], [9.033, 10.473, 11.042], [10.18, 9.688, 11.938], [2.371, 3.521, 11.104], [3.169, 4.506, 10.117], [5.025, 7.752, 8.818], [9.002, 6.321, 5.589], [5.856, 1.852, 10.53], [10.246, 2.674, 8.131], [8.886, 3.009, 14.554], [6.013, 2.256, 8.964], [7.997, 3.263, 13.192], [3.163, 4.462, 7.37], [10.225, 2.699, 9.781], [10.247, 3.97, 14.321], [7.706, 10.348, 11.911], [3.552, 1.296, 6.049], [1.809, 5.321, 7.068], [6.438, 8.718, 13.537], [9.44, 5.14, 6.617], [1.423, 5.681, 8.621], [2.34, 0.419, 6.683], [1.276, 3.425, 13.839], [8.935, 7.883, 5.949], [7.305, 10.165, 7.535], [3.642, 0.398, 10.555], [7.986, 3.283, 15.869], [4.047, 4.688, 8.762], [1.264, 8.144, 6.448], [5.156, 1.198, 8.067], [0.493, 4.634, 6.347], [6.162, 7.887, 9.96], [6.474, 8.436, 15.112], [9.5, 1.392, 10.479], [9.471, 5.82, 8.095], [0.996, 1.225, 6.278], [10.416, 8.448, 5.544], [0.974, 7.667, 12.72], [2.024, 6.709, 6.201], [6.22, 2.295, 5.939], [6.49, 9.203, 6.486], [7.465, 2.416, 8.255], [5.609, 8.139, 7.342], [10.423, 7.252, 10.313], [2.268, 9.375, 6.161], [4.903, 0.789, 12.832], [5.518, 10.246, 5.752], [4.46, 5.059, 25.542], [9.413, 4.521, 18.56], [6.945, 10.308, 23.775], [8.42, 3.308, 25.162], [9.997, 6.68, 21.308], [5.448, 8.673, 21.846], [6.651, 4.971, 17.932], [1.695, 3.305, 23.776], [4.463, 8.557, 25.539], [6.942, 3.309, 23.779], [9.667, 3.317, 23.574], [4.463, 1.558, 25.539], [2.312, 3.876, 14.982], [5.83, 5.059, 24.069], [4.42, 10.31, 23.582], [0.498, 6.45, 19.591], [1.448, 8.882, 17.592], [1.695, 6.805, 23.778], [2.021, 1.553, 25.589], [9.715, 1.56, 25.528], [8.854, 2.169, 20.345], [0.582, 5.056, 24.061], [2.967, 9.353, 20.454], [7.274, 8.56, 25.59], [2.02, 5.053, 25.591], [0.209, 10.401, 19.515], [0.661, 5.087, 21.986], [5.706, 1.467, 21.912], [2.116, 10.223, 18.819], [0.585, 8.554, 24.059], [4.416, 6.81, 23.584], [5.459, 5.097, 22.024], [8.489, 7.473, 20.192], [5.639, 10.292, 19.791], [7.051, 1.387, 19.937], [8.172, 0.485, 18.304], [2.942, 8.441, 16.263], [0.585, 1.554, 24.058], [7.276, 1.557, 25.589], [5.018, 5.059, 15.848], [9.875, 9.002, 15.227], [9.905, 10.353, 21.352], [4.791, 3.326, 21.435], [2.021, 8.556, 25.59], [1.771, 1.545, 17.863], [6.944, 6.808, 23.78], [1.698, 10.306, 23.773], [2.604, 3.123, 19.071], [6.755, 8.514, 18.171], [1.49, 4.724, 17.791], [9.713, 5.061, 25.535], [10.085, 3.404, 21.425], [9.715, 8.557, 25.53], [8.421, 6.806, 25.163], [4.415, 3.314, 23.584], [9.668, 6.809, 23.574], [7.273, 5.058, 25.592], [3.166, 3.304, 25.168], [8.421, 10.307, 25.16], [5.832, 1.558, 24.068], [9.671, 10.309, 23.574], [3.167, 10.304, 25.165], [0.206, 8.559, 21.885], [3.085, 5.224, 16.424], [0.334, 1.527, 22.01], [6.783, 8.508, 20.225], [3.167, 6.804, 25.168], [5.833, 8.559, 24.067], [4.364, 10.421, 21.376], [3.479, 4.422, 20.358], [5.806, 6.738, 19.936], [5.978, 3.454, 16.724], [8.73, 4.993, 21.3], [3.902, 6.664, 21.168], [5.924, 10.44, 17.513], [10.113, 6.602, 17.062], [5.374, 1.912, 15.508], [9.3, 1.427, 14.601], [9.188, 8.792, 17.482], [6.823, 0.858, 13.903], [8.287, 6.631, 12.424], [6.955, 9.891, 15.764], [3.702, 6.83, 17.566], [6.122, 1.957, 18.144], [8.563, 4.749, 11.878], [1.625, 9.267, 10.451], [5.824, 6.734, 17.238], [3.799, 10.16, 17.386], [2.213, 9.902, 15.018], [0.362, 10.472, 14.173], [7.11, 8.205, 11.687], [9.445, 4.002, 10.288], [6.395, 3.312, 20.29], [7.34, 5.169, 19.832], [9.819, 2.218, 18.144], [10.343, 6.86, 14.616], [3.154, 1.525, 15.678], [0.802, 3.113, 19.875], [7.974, 10.142, 20.968], [4.954, 8.214, 15.682], [1.384, 1.812, 13.806], [3.505, 1.703, 20.367]]}, "structure_after_r2SCAN": {"cell_angstrom": [10.5, 10.5, 31.0], "elements": "O Si O O Si Si O O O O O Si O Si O Si O O Si O O O O Si Si O Si O Si O Si O O O Si Si O O Si O O O Si O Si O Si Si Si O O O Si Si O O O Si O O O O O O O Si O O O O O O O O O Hf Hf O O O O O O O O Hf O O O O O O O Hf O O O O O O Hf Hf O O O O Hf O Hf Hf O O O Hf Hf O O O O Hf O O O Hf O Hf O O O Hf Hf Hf O Hf O Hf O Hf Hf Hf Hf O O Hf O La In O O O La La O O O O In O In O O In In O O In La La La O O O O O", "tags": "100000110010011000101101101111001010101110010001001100001110001000001010212211122222122112221212211112211111122111121221112122222222221111221111111111111111111111111111111111", "positions_angstrom": [[8.685, 9.397, 9.841], [5.124, 1.172, 6.429], [5.323, 3.706, 8.767], [8.865, 1.651, 6.132], [7.66, 2.62, 6.651], [10.136, 1.412, 7.102], [2.216, 6.839, 15.3], [3.589, 2.686, 11.73], [8.237, 4.099, 6.399], [4.528, 6.225, 8.773], [3.966, 3.51, 17.235], [8.641, 9.618, 8.259], [7.549, 8.554, 5.408], [4.522, 1.397, 11.441], [1.564, 4.198, 12.312], [0.167, 6.698, 8.793], [8.772, 8.165, 7.557], [3.753, 8.69, 9.234], [2.84, 9.931, 9.598], [9.89, 0.076, 7.981], [1.339, 2.649, 10.222], [7.577, 7.369, 15.642], [0.75, 8.021, 7.997], [0.648, 8.37, 11.313], [0.274, 5.66, 18.102], [2.434, 0.303, 8.293], [9.074, 10.487, 11.007], [10.184, 9.672, 11.915], [2.399, 3.53, 11.071], [3.174, 4.539, 10.104], [5.025, 7.752, 8.818], [9.002, 6.321, 5.589], [5.861, 1.842, 10.524], [10.246, 2.674, 8.131], [9.007, 3.048, 14.504], [6.013, 2.256, 8.964], [8.106, 3.306, 13.151], [3.163, 4.462, 7.37], [10.281, 2.707, 9.774], [10.359, 4.014, 14.285], [7.717, 10.424, 11.813], [3.552, 1.296, 6.049], [1.809, 5.321, 7.068], [6.55, 8.779, 13.439], [9.44, 5.14, 6.617], [1.423, 5.681, 8.621], [2.34, 0.419, 6.683], [1.365, 3.473, 13.766], [8.935, 7.883, 5.949], [7.305, 10.165, 7.535], [3.644, 0.393, 10.573], [8.135, 3.346, 15.821], [4.047, 4.688, 8.762], [1.264, 8.144, 6.448], [5.156, 1.198, 8.067], [0.493, 4.634, 6.347], [6.182, 7.902, 9.928], [6.615, 8.501, 15.012], [9.572, 1.396, 10.458], [9.471, 5.82, 8.095], [0.996, 1.225, 6.278], [10.416, 8.448, 5.544], [1.068, 7.683, 12.66], [2.024, 6.709, 6.201], [6.22, 2.295, 5.939], [6.49, 9.203, 6.486], [7.465, 2.416, 8.255], [5.609, 8.139, 7.342], [10.423, 7.251, 10.303], [2.268, 9.375, 6.161], [4.908, 0.838, 12.862], [5.518, 10.246, 5.752], [4.594, 5.187, 25.339], [9.576, 4.598, 18.435], [7.078, 10.436, 23.572], [8.553, 3.436, 24.959], [10.151, 6.812, 21.119], [5.591, 8.784, 21.657], [6.806, 5.075, 17.777], [1.828, 3.433, 23.573], [4.596, 8.685, 25.336], [7.076, 3.437, 23.576], [9.801, 3.445, 23.371], [4.596, 1.686, 25.336], [2.45, 3.923, 14.854], [5.964, 5.187, 23.866], [4.554, 10.438, 23.379], [0.666, 6.553, 19.417], [1.607, 8.946, 17.453], [1.829, 6.933, 23.575], [2.154, 1.681, 25.386], [9.848, 1.688, 25.325], [8.993, 2.281, 20.178], [0.715, 5.184, 23.858], [3.133, 9.429, 20.254], [7.408, 8.687, 25.387], [2.153, 5.181, 25.388], [0.348, 10.511, 19.314], [0.811, 5.213, 21.783], [5.832, 1.587, 21.713], [2.268, 10.318, 18.634], [0.718, 8.682, 23.856], [4.55, 6.938, 23.381], [5.604, 5.218, 21.816], [8.666, 7.625, 19.978], [5.781, 10.397, 19.62], [7.187, 1.508, 19.787], [8.304, 0.593, 18.148], [3.069, 8.502, 16.101], [0.719, 1.682, 23.855], [7.409, 1.685, 25.386], [5.154, 5.162, 15.682], [10.012, 9.068, 15.151], [10.05, 10.485, 21.163], [4.921, 3.456, 21.243], [2.154, 8.684, 25.387], [1.904, 1.635, 17.642], [7.078, 6.936, 23.577], [1.831, 10.434, 23.57], [2.75, 3.207, 18.88], [6.894, 8.643, 18.02], [1.634, 4.796, 17.628], [9.847, 5.188, 25.332], [10.235, 3.529, 21.224], [9.849, 8.685, 25.327], [8.554, 6.934, 24.96], [4.549, 3.442, 23.381], [9.801, 6.937, 23.371], [7.407, 5.186, 25.389], [3.299, 3.432, 24.965], [8.555, 10.435, 24.957], [5.966, 1.686, 23.865], [9.804, 10.437, 23.371], [3.301, 10.432, 24.962], [0.363, 8.693, 21.685], [3.227, 5.314, 16.261], [0.484, 1.651, 21.811], [6.935, 8.636, 20.062], [3.3, 6.932, 24.965], [5.967, 8.687, 23.864], [4.495, 10.537, 21.187], [3.618, 4.537, 20.143], [5.96, 6.861, 19.718], [6.093, 3.567, 16.601], [8.876, 5.141, 21.139], [4.032, 6.791, 20.949], [6.068, 10.568, 17.365], [10.252, 6.665, 16.922], [5.546, 2.017, 15.378], [9.411, 1.47, 14.534], [9.326, 8.878, 17.411], [6.931, 0.936, 13.8], [8.405, 6.686, 12.39], [7.077, 9.974, 15.628], [3.824, 6.9, 17.435], [6.239, 2.07, 18.017], [8.647, 4.807, 11.856], [1.592, 9.298, 10.394], [5.946, 6.844, 17.157], [3.941, 10.251, 17.215], [2.352, 9.956, 14.856], [0.482, 10.519, 14.084], [7.188, 8.226, 11.617], [9.534, 4.022, 10.286], [6.543, 3.434, 20.131], [7.486, 5.27, 19.677], [9.972, 2.294, 17.974], [10.37, 6.914, 14.534], [3.323, 1.578, 15.486], [0.966, 3.187, 19.699], [8.117, 10.262, 20.804], [5.095, 8.272, 15.572], [1.469, 1.865, 13.693], [3.64, 1.788, 20.162]]}, "run_times": ["melt and quench of 2 cells with the learned potential PET-MAD, 64 runs (174 atoms): 2,218 to 4,965 s each on 4 vCPUs (AMD EPYC, Intel Xeon).", "r²SCAN relaxation, 128 runs (174 atoms): 149 to 1,180 s each on 16 vCPUs (AMD EPYC, Intel Xeon).", "HSE06 single point, 4 runs (174 atoms): 470 to 795 s each on 16 vCPUs (AMD EPYC, Intel Xeon)."]}